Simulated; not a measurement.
{"material": "amorphous B₂Ti₂O₇ on GaN", "family": "amorphous insulators on GaN and silicon carbide", "design": {"channel": "GaN", "host": "B", "guest": "Ti", "share": 0.5, "nitrogen": 0}, "what": "one periodic stack of amorphous B₂Ti₂O₇ and GaN(0001), with two interfaces", "formula": "Ga120Ti22B22H18N120O86", "method": "Quenched from the melt with the learned potential PET-MAD, and partly relaxed in r²SCAN with the channel's inner planes held. The barriers use this stack's line-up, HSE06 edges for the channel, and dielectric-dependent PBE0 edges for the vibrating glass. The channel is two mirrored halves, whose backs are capped with hydrogen and face each other across a gap.", "check_against_measurements": {"summary": "Barriers for holes were compared with 18 photoemission values from three groups, mostly of simple oxides on GaN. A change of insulator within one group's values was 0.63 eV off, against 1.03 eV for predicting no change, but among the metal oxides alone it was hardly better than predicting no change. Barriers for electrons failed the same check (1.6 eV off, no better than no change), and oxynitrides, the interface's own dipole and the other properties are unchecked.", "properties": {"barrier for holes": {"bar": "missed, with an error in a change of 0.63 eV, where 0.5 was allowed and predicting no change gives 1.03", "least_change_taken_as_resolved": "0.65 eV"}}, "failed": {"barrier for electrons": "an error in a change of 1.63 eV, against a bar of 0.50 and 1.60 for predicting no change"}}, "known_limit": "Against 12 measured cases on GaN and SiC, ten of this method's conduction edges were within about 0.8 eV, as often high as low. MgO's was about 3 eV too low, and that of an oxide of Al and Ti 1.5 eV too high. So a change in the barrier for electrons between insulators was no better than predicting none.", "caveats": ["By our own rule, a cell is partly crystallised if its cations' strongest Bragg peak is over half a perfect crystal's. Glassy ones have 0.15 to 0.4 of it, and some lie between.", "The hybrid's gaps of these glasses can miss those of real films by about 2 eV either way. Silica's is 9.9 eV against a measured 8.9 (Afanas'ev and Stesmans, 2000), and MgO's barriers on GaN are 2.3 eV for holes and 0.1 for electrons, against a measured 1.2 and 2.8 (Supardan and colleagues, 2019)."], "against_photoemission": "This very pair wasn't compared. In the check's TiO₂ on GaN, the insulator's conduction edge over the channel's valence edge is 0.53 eV above one group's measured value, and the barrier for holes is 0.34 eV above one group's measured value. This design may miss by another amount.", "quench_ps": 13.8, "partly_crystallised": false, "strongest_bragg_peak_of_the_cations": 0.18, "barriers_ev": {"electrons": 1.609, "holes": 1.408}, "r2scan_gap_at_one_k_point_ev": 2.341, "largest_force_left_ev_angstrom": 0.079, "structure_from_learned_potential": {"lattice_angstrom": [[9.567, 5.524, 0.0], [-9.567, 5.524, 0.0], [0.0, 0.0, 47.546]], "sites_fractional": [["Ga", 0.9981, 0.5003, 0.5895], ["Ga", 0.1655, 0.8289, 0.5916], ["Ga", 0.9977, 0.0033, 0.5891], ["Ga", 0.1642, 0.3335, 0.5897], ["Ga", 0.325, 0.6629, 0.5925], ["Ga", 0.3328, 0.1667, 0.5867], ["Ga", 0.4942, 0.4975, 0.5899], ["Ga", 0.6694, 0.8367, 0.5917], ["Ga", 0.4939, 0.0047, 0.592], ["Ga", 0.6631, 0.3409, 0.5918], ["Ga", 0.8293, 0.6648, 0.5841], ["Ga", 0.8313, 0.1671, 0.5895], ["N", 0.1649, 0.6651, 0.5759], ["N", 0.3266, 0.9955, 0.576], ["N", 0.1651, 0.1672, 0.5756], ["N", 0.3307, 0.502, 0.5763], ["N", 0.4976, 0.8348, 0.5803], ["N", 0.4977, 0.3354, 0.5751], ["N", 0.6621, 0.6659, 0.5769], ["N", 0.8307, 0.0003, 0.5754], ["N", 0.664, 0.1719, 0.5783], ["N", 0.8312, 0.4997, 0.5757], ["N", 0.9987, 0.8334, 0.5776], ["N", 0.9977, 0.3335, 0.5766], ["Ga", 0.1671, 0.6665, 0.5356], ["Ga", 0.3326, 0.9987, 0.5354], ["Ga", 0.1667, 0.1673, 0.535], ["Ga", 0.3327, 0.5006, 0.5357], ["Ga", 0.4991, 0.8333, 0.5371], ["Ga", 0.5004, 0.3342, 0.5349], ["Ga", 0.6645, 0.6666, 0.5351], ["Ga", 0.8328, 0.9999, 0.5352], ["Ga", 0.666, 0.1675, 0.5365], ["Ga", 0.8329, 0.4983, 0.5347], ["Ga", 0.002, 0.8348, 0.5354], ["Ga", 0.9999, 0.3332, 0.5356], ["N", 0.0, 0.5, 0.522], ["N", 0.1667, 0.8333, 0.522], ["N", 0.0, 0.0, 0.522], ["N", 0.1667, 0.3333, 0.522], ["N", 0.3333, 0.6667, 0.522], ["N", 0.3333, 0.1667, 0.522], ["N", 0.5, 0.5, 0.522], ["N", 0.6667, 0.8333, 0.522], ["N", 0.5, 0.0, 0.522], ["N", 0.6667, 0.3333, 0.522], ["N", 0.8333, 0.6667, 0.522], ["N", 0.8333, 0.1667, 0.522], ["Ga", 0.0, 0.5, 0.4809], ["Ga", 0.1667, 0.8333, 0.4809], ["Ga", 0.0, 0.0, 0.4809], ["Ga", 0.1667, 0.3333, 0.4809], ["Ga", 0.3333, 0.6667, 0.4809], ["Ga", 0.3333, 0.1667, 0.4809], ["Ga", 0.5, 0.5, 0.4809], ["Ga", 0.6667, 0.8333, 0.4809], ["Ga", 0.5, 0.0, 0.4809], ["Ga", 0.6667, 0.3333, 0.4809], ["Ga", 0.8333, 0.6667, 0.4809], ["Ga", 0.8333, 0.1667, 0.4809], ["N", 0.1667, 0.6667, 0.4674], ["N", 0.3333, 1.0, 0.4674], ["N", 0.1667, 0.1667, 0.4674], ["N", 0.3333, 0.5, 0.4674], ["N", 0.5, 0.8333, 0.4674], ["N", 0.5, 0.3333, 0.4674], ["N", 0.6667, 0.6667, 0.4674], ["N", 0.8333, 1.0, 0.4674], ["N", 0.6667, 0.1667, 0.4674], ["N", 0.8333, 0.5, 0.4674], ["N", 0.0, 0.8333, 0.4674], ["N", 1.0, 0.3333, 0.4674], ["Ga", 0.1667, 0.6667, 0.4262], ["Ga", 0.3333, 1.0, 0.4262], ["Ga", 0.1667, 0.1667, 0.4262], ["Ga", 0.3333, 0.5, 0.4262], ["Ga", 0.5, 0.8333, 0.4262], ["Ga", 0.5, 0.3333, 0.4262], ["Ga", 0.6667, 0.6667, 0.4262], ["Ga", 0.8333, 1.0, 0.4262], ["Ga", 0.6667, 0.1667, 0.4262], ["Ga", 0.8333, 0.5, 0.4262], ["Ga", 0.0, 0.8333, 0.4262], ["Ga", 1.0, 0.3333, 0.4262], ["N", 0.0, 0.5, 0.4128], ["N", 0.1667, 0.8333, 0.4128], ["N", 0.0, 0.0, 0.4128], ["N", 0.1667, 0.3333, 0.4128], ["N", 0.3333, 0.6667, 0.4128], ["N", 0.3333, 0.1667, 0.4128], ["N", 0.5, 0.5, 0.4128], ["N", 0.6667, 0.8333, 0.4128], ["N", 0.5, 0.0, 0.4128], ["N", 0.6667, 0.3333, 0.4128], ["N", 0.8333, 0.6667, 0.4128], ["N", 0.8333, 0.1667, 0.4128], ["Ga", 0.0, 0.5, 0.3716], ["Ga", 0.1667, 0.8333, 0.3716], ["Ga", 0.0, 0.0, 0.3716], ["Ga", 0.1667, 0.3333, 0.3716], ["Ga", 0.3333, 0.6667, 0.3716], ["Ga", 0.3333, 0.1667, 0.3716], ["Ga", 0.5, 0.5, 0.3716], ["Ga", 0.6667, 0.8333, 0.3716], ["Ga", 0.5, 0.0, 0.3716], ["Ga", 0.6667, 0.3333, 0.3716], ["Ga", 0.8333, 0.6667, 0.3716], ["Ga", 0.8333, 0.1667, 0.3716], ["N", 0.1667, 0.6667, 0.3582], ["N", 0.3333, 1.0, 0.3582], ["N", 0.1667, 0.1667, 0.3582], ["N", 0.3333, 0.5, 0.3582], ["N", 0.5, 0.8333, 0.3582], ["N", 0.5, 0.3333, 0.3582], ["N", 0.6667, 0.6667, 0.3582], ["N", 0.8333, 1.0, 0.3582], ["N", 0.6667, 0.1667, 0.3582], ["N", 0.8333, 0.5, 0.3582], ["N", 0.0, 0.8333, 0.3582], ["N", 1.0, 0.3333, 0.3582], ["H", 0.3333, 1.0, 0.3367], ["H", 0.1667, 0.1667, 0.3367], ["H", 0.3333, 0.5, 0.3367], ["H", 0.5, 0.8333, 0.3367], ["H", 0.6667, 0.6667, 0.3367], ["H", 0.6667, 0.1667, 0.3367], ["H", 0.8333, 0.5, 0.3367], ["H", 0.0, 0.8333, 0.3367], ["H", 1.0, 0.3333, 0.3367], ["Ga", 0.0047, 0.4989, 0.9987], ["Ga", 0.1674, 0.8384, 0.0015], ["Ga", 0.0019, 0.002, 0.0009], ["Ga", 0.1714, 0.334, 0.0033], ["Ga", 0.3331, 0.6785, 0.9994], ["Ga", 0.3355, 0.1717, 0.0001], ["Ga", 0.5037, 0.5042, 0.9997], ["Ga", 0.663, 0.829, 0.0014], ["Ga", 0.507, 0.0048, 0.9997], ["Ga", 0.6663, 0.3297, 0.9999], ["Ga", 0.8371, 0.6685, 0.0011], ["Ga", 0.836, 0.1674, 0.0017], ["N", 0.1635, 0.6681, 0.0137], ["N", 0.3397, 0.0058, 0.0126], ["N", 0.1678, 0.1649, 0.0153], ["N", 0.336, 0.5089, 0.0127], ["N", 0.5008, 0.8378, 0.0144], ["N", 0.5033, 0.338, 0.0133], ["N", 0.67, 0.6668, 0.0142], ["N", 0.8314, 0.9968, 0.0134], ["N", 0.671, 0.1678, 0.0147], ["N", 0.8359, 0.498, 0.0118], ["N", 0.0009, 0.8366, 0.0149], ["N", 0.0036, 0.3352, 0.0141], ["Ga", 0.1661, 0.6663, 0.0545], ["Ga", 0.3348, 0.0012, 0.0542], ["Ga", 0.1668, 0.1656, 0.0555], ["Ga", 0.3346, 0.5023, 0.0543], ["Ga", 0.4999, 0.8341, 0.0548], ["Ga", 0.5006, 0.3342, 0.0543], ["Ga", 0.6671, 0.6665, 0.0548], ["Ga", 0.8331, 0.9992, 0.0546], ["Ga", 0.6669, 0.1665, 0.055], ["Ga", 0.834, 0.4994, 0.0538], ["Ga", 0.0001, 0.8339, 0.0551], ["Ga", 0.0003, 0.3341, 0.055], ["N", 0.0, 0.5, 0.0681], ["N", 0.1667, 0.8333, 0.0681], ["N", 0.0, 0.0, 0.0681], ["N", 0.1667, 0.3333, 0.0681], ["N", 0.3333, 0.6667, 0.0681], ["N", 0.3333, 0.1667, 0.0681], ["N", 0.5, 0.5, 0.0681], ["N", 0.6667, 0.8333, 0.0681], ["N", 0.5, 0.0, 0.0681], ["N", 0.6667, 0.3333, 0.0681], ["N", 0.8333, 0.6667, 0.0681], ["N", 0.8333, 0.1667, 0.0681], ["Ga", 0.0, 0.5, 0.1092], ["Ga", 0.1667, 0.8333, 0.1092], ["Ga", 0.0, 0.0, 0.1092], ["Ga", 0.1667, 0.3333, 0.1092], ["Ga", 0.3333, 0.6667, 0.1092], ["Ga", 0.3333, 0.1667, 0.1092], ["Ga", 0.5, 0.5, 0.1092], ["Ga", 0.6667, 0.8333, 0.1092], ["Ga", 0.5, 0.0, 0.1092], ["Ga", 0.6667, 0.3333, 0.1092], ["Ga", 0.8333, 0.6667, 0.1092], ["Ga", 0.8333, 0.1667, 0.1092], ["N", 0.1667, 0.6667, 0.1227], ["N", 0.3333, 1.0, 0.1227], ["N", 0.1667, 0.1667, 0.1227], ["N", 0.3333, 0.5, 0.1227], ["N", 0.5, 0.8333, 0.1227], ["N", 0.5, 0.3333, 0.1227], ["N", 0.6667, 0.6667, 0.1227], ["N", 0.8333, 1.0, 0.1227], ["N", 0.6667, 0.1667, 0.1227], ["N", 0.8333, 0.5, 0.1227], ["N", 0.0, 0.8333, 0.1227], ["N", 1.0, 0.3333, 0.1227], ["Ga", 0.1667, 0.6667, 0.1639], ["Ga", 0.3333, 1.0, 0.1639], ["Ga", 0.1667, 0.1667, 0.1639], ["Ga", 0.3333, 0.5, 0.1639], ["Ga", 0.5, 0.8333, 0.1639], ["Ga", 0.5, 0.3333, 0.1639], ["Ga", 0.6667, 0.6667, 0.1639], ["Ga", 0.8333, 1.0, 0.1639], ["Ga", 0.6667, 0.1667, 0.1639], ["Ga", 0.8333, 0.5, 0.1639], ["Ga", 0.0, 0.8333, 0.1639], ["Ga", 1.0, 0.3333, 0.1639], ["N", 0.0, 0.5, 0.1773], ["N", 0.1667, 0.8333, 0.1773], ["N", 0.0, 0.0, 0.1773], ["N", 0.1667, 0.3333, 0.1773], ["N", 0.3333, 0.6667, 0.1773], ["N", 0.3333, 0.1667, 0.1773], ["N", 0.5, 0.5, 0.1773], ["N", 0.6667, 0.8333, 0.1773], ["N", 0.5, 0.0, 0.1773], ["N", 0.6667, 0.3333, 0.1773], ["N", 0.8333, 0.6667, 0.1773], ["N", 0.8333, 0.1667, 0.1773], ["Ga", 0.0, 0.5, 0.2185], ["Ga", 0.1667, 0.8333, 0.2185], ["Ga", 0.0, 0.0, 0.2185], ["Ga", 0.1667, 0.3333, 0.2185], ["Ga", 0.3333, 0.6667, 0.2185], ["Ga", 0.3333, 0.1667, 0.2185], ["Ga", 0.5, 0.5, 0.2185], ["Ga", 0.6667, 0.8333, 0.2185], ["Ga", 0.5, 0.0, 0.2185], ["Ga", 0.6667, 0.3333, 0.2185], ["Ga", 0.8333, 0.6667, 0.2185], ["Ga", 0.8333, 0.1667, 0.2185], ["N", 0.1667, 0.6667, 0.232], ["N", 0.3333, 1.0, 0.232], ["N", 0.1667, 0.1667, 0.232], ["N", 0.3333, 0.5, 0.232], ["N", 0.5, 0.8333, 0.232], ["N", 0.5, 0.3333, 0.232], ["N", 0.6667, 0.6667, 0.232], ["N", 0.8333, 1.0, 0.232], ["N", 0.6667, 0.1667, 0.232], ["N", 0.8333, 0.5, 0.232], ["N", 0.0, 0.8333, 0.232], ["N", 1.0, 0.3333, 0.232], ["H", 0.3333, 1.0, 0.2534], ["H", 0.1667, 0.1667, 0.2534], ["H", 0.3333, 0.5, 0.2534], ["H", 0.5, 0.8333, 0.2534], ["H", 0.6667, 0.6667, 0.2534], ["H", 0.6667, 0.1667, 0.2534], ["H", 0.8333, 0.5, 0.2534], ["H", 0.0, 0.8333, 0.2534], ["H", 1.0, 0.3333, 0.2534], ["O", 0.9862, 0.5198, 0.7375], ["Ti", 0.3249, 0.4942, 0.65], ["B", 0.7821, 0.1446, 0.6513], ["O", 0.3572, 0.1804, 0.6257], ["B", 0.4393, 0.1292, 0.6404], ["B", 0.5244, 0.6512, 0.9507], ["O", 0.9885, 0.6832, 0.6741], ["O", 0.6794, 0.8609, 0.7181], ["O", 0.2034, 0.495, 0.8786], ["B", 0.6736, 0.2602, 0.8976], ["Ti", 0.9553, 0.4213, 0.7774], ["O", 0.9037, 0.9416, 0.75], ["O", 0.5049, 0.5305, 0.9616], ["O", 0.3235, 0.3251, 0.6679], ["O", 0.6253, 0.1714, 0.9196], ["O", 0.466, 0.6789, 0.8208], ["O", 0.5109, 0.4749, 0.7896], ["O", 0.723, 0.8394, 0.6283], ["O", 0.057, 0.9649, 0.8652], ["Ti", 0.8462, 0.3415, 0.8441], ["B", 0.0782, 0.4752, 0.9347], ["O", 0.088, 0.2324, 0.7226], ["Ti", 0.0609, 0.6218, 0.8243], ["B", 0.5257, 0.5617, 0.6954], ["O", 0.0682, 0.3568, 0.9231], ["O", 0.2834, 0.6166, 0.6309], ["O", 0.0157, 0.0264, 0.6275], ["O", 0.0859, 0.149, 0.7699], ["Ti", 0.2081, 0.3415, 0.8929], ["O", 0.5885, 0.3228, 0.8898], ["Ti", 0.4055, 0.6159, 0.7443], ["O", 0.4354, 0.5908, 0.6808], ["O", 0.173, 0.8182, 0.7479], ["O", 0.7846, 0.2898, 0.8821], ["B", 0.3458, 0.6525, 0.8069], ["O", 0.6615, 0.9263, 0.9131], ["Ti", 0.8543, 0.9535, 0.6521], ["O", 0.366, 0.8719, 0.9163], ["O", 0.6487, 0.2851, 0.9626], ["O", 0.5509, 0.0315, 0.9605], ["B", 0.5249, 0.2263, 0.7396], ["O", 0.4397, 0.0895, 0.7489], ["O", 0.6226, 0.7425, 0.7683], ["Ti", 0.1825, 0.1709, 0.6491], ["B", 0.2537, 0.2479, 0.9509], ["O", 0.6927, 0.2226, 0.8243], ["O", 0.7609, 0.7436, 0.8215], ["B", 0.0314, 0.071, 0.8584], ["O", 0.0763, 0.8071, 0.915], ["O", 0.7446, 0.2386, 0.6593], ["O", 0.2444, 0.669, 0.8196], ["O", 0.0343, 0.328, 0.7598], ["O", 0.1066, 0.2063, 0.8693], ["O", 0.151, 0.8585, 0.9635], ["O", 0.0454, 0.5022, 0.9603], ["Ti", 0.3497, 0.9191, 0.7326], ["Ti", 0.7038, 0.1856, 0.6967], ["O", 0.1375, 0.5921, 0.9163], ["Ti", 0.5036, 0.8494, 0.9338], ["O", 0.1062, 0.6438, 0.8696], ["O", 0.0015, 0.0083, 0.9611], ["O", 0.8661, 0.5035, 0.8408], ["O", 0.9052, 0.0736, 0.9113], ["B", 0.0025, 0.0063, 0.7702], ["B", 0.7917, 0.9408, 0.9143], ["O", 0.1147, 0.5104, 0.6805], ["O", 0.0082, 0.608, 0.7865], ["O", 0.4687, 0.5011, 0.6287], ["B", 0.6695, 0.2784, 0.8006], ["Ti", 0.7592, 0.7689, 0.7398], ["O", 0.3305, 0.6087, 0.7794], ["O", 0.4772, 0.0421, 0.6291], ["O", 0.8766, 0.2759, 0.7102], ["B", 0.2199, 0.0165, 0.6918], ["O", 0.0482, 0.1343, 0.6777], ["Ti", 0.5227, 0.3795, 0.6534], ["O", 0.1754, 0.2959, 0.9656], ["B", 0.5258, 0.3672, 0.78], ["B", 0.5754, 0.8883, 0.7192], ["O", 0.8183, 0.8373, 0.9212], ["B", 0.923, 0.7461, 0.686], ["Ti", 0.0931, 0.6354, 0.6505], ["O", 0.1672, 0.7896, 0.6287], ["O", 0.4595, 0.6638, 0.9274], ["Ti", 0.024, 0.7748, 0.8754], ["O", 0.5094, 0.3298, 0.7526], ["O", 0.6501, 0.4091, 0.6262], ["O", 0.0452, 0.7771, 0.833], ["O", 0.2017, 0.0254, 0.6645], ["O", 0.8556, 0.6851, 0.8784], ["O", 0.4037, 0.3898, 0.8837], ["O", 0.8606, 0.6932, 0.963], ["B", 0.1531, 0.5792, 0.8863], ["O", 0.0185, 0.9357, 0.792], ["O", 0.3344, 0.2034, 0.9622], ["Ti", 0.0583, 0.4275, 0.7134], ["O", 0.3285, 0.7494, 0.9635], ["O", 0.8981, 0.7302, 0.7152], ["O", 0.9953, 0.4055, 0.8157], ["O", 0.2488, 0.5067, 0.7278], ["O", 0.6193, 0.2606, 0.7189], ["O", 0.8799, 0.829, 0.6729], ["Ti", 0.9617, 0.8367, 0.9414], ["Ti", 0.9955, 0.1734, 0.942], ["O", 0.1786, 0.3246, 0.6281], ["O", 0.7668, 0.3227, 0.779], ["O", 0.5985, 0.5077, 0.6818], ["O", 0.7674, 0.0461, 0.6713], ["O", 0.441, 0.7963, 0.7323], ["O", 0.8393, 0.1352, 0.6268], ["O", 0.1703, 0.0742, 0.712], ["O", 0.4917, 0.203, 0.6647], ["O", 0.8675, 0.1718, 0.9636], ["O", 0.9773, 0.5051, 0.6274], ["O", 0.2148, 0.2319, 0.9227], ["B", 0.4962, 0.3568, 0.887], ["O", 0.8285, 0.6753, 0.7632], ["Ti", 0.941, 0.8737, 0.8259], ["Ti", 0.9839, 0.6832, 0.7477], ["B", 0.1007, 0.1422, 0.704], ["O", 0.5572, 0.2957, 0.8], ["O", 0.5448, 0.5889, 0.724], ["Ti", 0.2124, 0.7769, 0.9372], ["Ti", 0.5977, 0.6569, 0.8017], ["B", 0.0697, 0.233, 0.7514], ["O", 0.936, 0.0373, 0.8376], ["B", 0.6092, 0.1663, 0.9483], ["O", 0.5719, 0.0047, 0.7113], ["O", 0.2906, 0.9506, 0.7004], ["O", 0.6004, 0.7839, 0.9642]]}, "structure_after_r2scan": {"lattice_angstrom": [[9.567, 5.524, 0.0], [-9.567, 5.524, 0.0], [0.0, 0.0, 47.546]], "sites_fractional": [["Ga", 0.9993, 0.4995, 0.5897], ["Ga", 0.1662, 0.8269, 0.5923], ["Ga", 0.9983, 0.003, 0.5897], ["Ga", 0.1657, 0.3327, 0.5896], ["Ga", 0.3281, 0.6621, 0.5914], ["Ga", 0.3333, 0.1646, 0.5872], ["Ga", 0.496, 0.4963, 0.589], ["Ga", 0.6695, 0.836, 0.5911], ["Ga", 0.495, 0.0032, 0.5917], ["Ga", 0.6642, 0.339, 0.5913], ["Ga", 0.8306, 0.6643, 0.5849], ["Ga", 0.8317, 0.1668, 0.5895], ["N", 0.1657, 0.6641, 0.5761], ["N", 0.3266, 0.9935, 0.5761], ["N", 0.1661, 0.1659, 0.5759], ["N", 0.3321, 0.4999, 0.5758], ["N", 0.4989, 0.8346, 0.5794], ["N", 0.4981, 0.3331, 0.5751], ["N", 0.6639, 0.6657, 0.5767], ["N", 0.8322, 0.0004, 0.5756], ["N", 0.6646, 0.1704, 0.5778], ["N", 0.8325, 0.4996, 0.5758], ["N", 0.9997, 0.8332, 0.5781], ["N", 0.999, 0.3328, 0.5767], ["Ga", 0.167, 0.6665, 0.5357], ["Ga", 0.3324, 0.9983, 0.5356], ["Ga", 0.1668, 0.1671, 0.5353], ["Ga", 0.3328, 0.5002, 0.5355], ["Ga", 0.4994, 0.8335, 0.5369], ["Ga", 0.5002, 0.3336, 0.535], ["Ga", 0.6651, 0.6667, 0.5351], ["Ga", 0.8332, 0.0001, 0.5353], ["Ga", 0.6661, 0.1673, 0.5363], ["Ga", 0.8332, 0.4985, 0.5349], ["Ga", 0.002, 0.8348, 0.5357], ["Ga", 0.0002, 0.3333, 0.5357], ["N", 0.0, 0.5, 0.522], ["N", 0.1667, 0.8333, 0.522], ["N", 0.0, 0.0, 0.522], ["N", 0.1667, 0.3333, 0.522], ["N", 0.3333, 0.6667, 0.522], ["N", 0.3333, 0.1667, 0.522], ["N", 0.5, 0.5, 0.522], ["N", 0.6667, 0.8333, 0.522], ["N", 0.5, 0.0, 0.522], ["N", 0.6667, 0.3333, 0.522], ["N", 0.8333, 0.6667, 0.522], ["N", 0.8333, 0.1667, 0.522], ["Ga", 0.0, 0.5, 0.4809], ["Ga", 0.1667, 0.8333, 0.4809], ["Ga", 0.0, 0.0, 0.4809], ["Ga", 0.1667, 0.3333, 0.4809], ["Ga", 0.3333, 0.6667, 0.4809], ["Ga", 0.3333, 0.1667, 0.4809], ["Ga", 0.5, 0.5, 0.4809], ["Ga", 0.6667, 0.8333, 0.4809], ["Ga", 0.5, 0.0, 0.4809], ["Ga", 0.6667, 0.3333, 0.4809], ["Ga", 0.8333, 0.6667, 0.4809], ["Ga", 0.8333, 0.1667, 0.4809], ["N", 0.1667, 0.6667, 0.4674], ["N", 0.3333, 1.0, 0.4674], ["N", 0.1667, 0.1667, 0.4674], ["N", 0.3333, 0.5, 0.4674], ["N", 0.5, 0.8333, 0.4674], ["N", 0.5, 0.3333, 0.4674], ["N", 0.6667, 0.6667, 0.4674], ["N", 0.8333, 1.0, 0.4674], ["N", 0.6667, 0.1667, 0.4674], ["N", 0.8333, 0.5, 0.4674], ["N", 0.0, 0.8333, 0.4674], ["N", 1.0, 0.3333, 0.4674], ["Ga", 0.1667, 0.6667, 0.4262], ["Ga", 0.3333, 1.0, 0.4262], ["Ga", 0.1667, 0.1667, 0.4262], ["Ga", 0.3333, 0.5, 0.4262], ["Ga", 0.5, 0.8333, 0.4262], ["Ga", 0.5, 0.3333, 0.4262], ["Ga", 0.6667, 0.6667, 0.4262], ["Ga", 0.8333, 1.0, 0.4262], ["Ga", 0.6667, 0.1667, 0.4262], ["Ga", 0.8333, 0.5, 0.4262], ["Ga", 0.0, 0.8333, 0.4262], ["Ga", 1.0, 0.3333, 0.4262], ["N", 0.0, 0.5, 0.4128], ["N", 0.1667, 0.8333, 0.4128], ["N", 0.0, 0.0, 0.4128], ["N", 0.1667, 0.3333, 0.4128], ["N", 0.3333, 0.6667, 0.4128], ["N", 0.3333, 0.1667, 0.4128], ["N", 0.5, 0.5, 0.4128], ["N", 0.6667, 0.8333, 0.4128], ["N", 0.5, 0.0, 0.4128], ["N", 0.6667, 0.3333, 0.4128], ["N", 0.8333, 0.6667, 0.4128], ["N", 0.8333, 0.1667, 0.4128], ["Ga", 0.0, 0.5, 0.3716], ["Ga", 0.1667, 0.8333, 0.3716], ["Ga", 0.0, 0.0, 0.3716], ["Ga", 0.1667, 0.3333, 0.3716], ["Ga", 0.3333, 0.6667, 0.3716], ["Ga", 0.3333, 0.1667, 0.3716], ["Ga", 0.5, 0.5, 0.3716], ["Ga", 0.6667, 0.8333, 0.3716], ["Ga", 0.5, 0.0, 0.3716], ["Ga", 0.6667, 0.3333, 0.3716], ["Ga", 0.8333, 0.6667, 0.3716], ["Ga", 0.8333, 0.1667, 0.3716], ["N", 0.1667, 0.6667, 0.3582], ["N", 0.3333, 1.0, 0.3582], ["N", 0.1667, 0.1667, 0.3582], ["N", 0.3333, 0.5, 0.3582], ["N", 0.5, 0.8333, 0.3582], ["N", 0.5, 0.3333, 0.3582], ["N", 0.6667, 0.6667, 0.3582], ["N", 0.8333, 1.0, 0.3582], ["N", 0.6667, 0.1667, 0.3582], ["N", 0.8333, 0.5, 0.3582], ["N", 0.0, 0.8333, 0.3582], ["N", 1.0, 0.3333, 0.3582], ["H", 0.3333, 1.0, 0.3367], ["H", 0.1667, 0.1667, 0.3367], ["H", 0.3333, 0.5, 0.3367], ["H", 0.5, 0.8333, 0.3367], ["H", 0.6667, 0.6667, 0.3367], ["H", 0.6667, 0.1667, 0.3367], ["H", 0.8333, 0.5, 0.3367], ["H", 0.0, 0.8333, 0.3367], ["H", 1.0, 0.3333, 0.3367], ["Ga", 0.0049, 0.4978, 0.9983], ["Ga", 0.1671, 0.8377, 0.0013], ["Ga", 0.0015, 0.0005, 0.0005], ["Ga", 0.1712, 0.3324, 0.0031], ["Ga", 0.3326, 0.6765, 0.9995], ["Ga", 0.3354, 0.1705, 0.0001], ["Ga", 0.5034, 0.5029, 0.9995], ["Ga", 0.6624, 0.8276, 0.001], ["Ga", 0.5072, 0.0035, 0.9995], ["Ga", 0.6658, 0.328, 0.9996], ["Ga", 0.8365, 0.6669, 0.0009], ["Ga", 0.8362, 0.1662, 0.0013], ["N", 0.1633, 0.6674, 0.0135], ["N", 0.3397, 0.0043, 0.0125], ["N", 0.1674, 0.1633, 0.0153], ["N", 0.3359, 0.5074, 0.0126], ["N", 0.5007, 0.8365, 0.0142], ["N", 0.5035, 0.337, 0.0132], ["N", 0.6698, 0.6659, 0.0141], ["N", 0.8313, 0.9956, 0.0131], ["N", 0.6712, 0.1663, 0.0145], ["N", 0.836, 0.4966, 0.0116], ["N", 0.0006, 0.8354, 0.0146], ["N", 0.0038, 0.3343, 0.0139], ["Ga", 0.1659, 0.6663, 0.0544], ["Ga", 0.3348, 0.001, 0.0541], ["Ga", 0.1666, 0.1654, 0.0554], ["Ga", 0.3344, 0.5021, 0.0542], ["Ga", 0.4999, 0.8341, 0.0547], ["Ga", 0.5007, 0.3342, 0.0543], ["Ga", 0.6671, 0.6665, 0.0548], ["Ga", 0.833, 0.9991, 0.0545], ["Ga", 0.6669, 0.1664, 0.0549], ["Ga", 0.8339, 0.4991, 0.0537], ["Ga", 1.0, 0.8339, 0.055], ["Ga", 0.0003, 0.334, 0.0548], ["N", 0.0, 0.5, 0.0681], ["N", 0.1667, 0.8333, 0.0681], ["N", 0.0, 0.0, 0.0681], ["N", 0.1667, 0.3333, 0.0681], ["N", 0.3333, 0.6667, 0.0681], ["N", 0.3333, 0.1667, 0.0681], ["N", 0.5, 0.5, 0.0681], ["N", 0.6667, 0.8333, 0.0681], ["N", 0.5, 0.0, 0.0681], ["N", 0.6667, 0.3333, 0.0681], ["N", 0.8333, 0.6667, 0.0681], ["N", 0.8333, 0.1667, 0.0681], ["Ga", 0.0, 0.5, 0.1092], ["Ga", 0.1667, 0.8333, 0.1092], ["Ga", 0.0, 0.0, 0.1092], ["Ga", 0.1667, 0.3333, 0.1092], ["Ga", 0.3333, 0.6667, 0.1092], ["Ga", 0.3333, 0.1667, 0.1092], ["Ga", 0.5, 0.5, 0.1092], ["Ga", 0.6667, 0.8333, 0.1092], ["Ga", 0.5, 0.0, 0.1092], ["Ga", 0.6667, 0.3333, 0.1092], ["Ga", 0.8333, 0.6667, 0.1092], ["Ga", 0.8333, 0.1667, 0.1092], ["N", 0.1667, 0.6667, 0.1227], ["N", 0.3333, 1.0, 0.1227], ["N", 0.1667, 0.1667, 0.1227], ["N", 0.3333, 0.5, 0.1227], ["N", 0.5, 0.8333, 0.1227], ["N", 0.5, 0.3333, 0.1227], ["N", 0.6667, 0.6667, 0.1227], ["N", 0.8333, 1.0, 0.1227], ["N", 0.6667, 0.1667, 0.1227], ["N", 0.8333, 0.5, 0.1227], ["N", 0.0, 0.8333, 0.1227], ["N", 1.0, 0.3333, 0.1227], ["Ga", 0.1667, 0.6667, 0.1639], ["Ga", 0.3333, 1.0, 0.1639], ["Ga", 0.1667, 0.1667, 0.1639], ["Ga", 0.3333, 0.5, 0.1639], ["Ga", 0.5, 0.8333, 0.1639], ["Ga", 0.5, 0.3333, 0.1639], ["Ga", 0.6667, 0.6667, 0.1639], ["Ga", 0.8333, 1.0, 0.1639], ["Ga", 0.6667, 0.1667, 0.1639], ["Ga", 0.8333, 0.5, 0.1639], ["Ga", 0.0, 0.8333, 0.1639], ["Ga", 1.0, 0.3333, 0.1639], ["N", 0.0, 0.5, 0.1773], ["N", 0.1667, 0.8333, 0.1773], ["N", 0.0, 0.0, 0.1773], ["N", 0.1667, 0.3333, 0.1773], ["N", 0.3333, 0.6667, 0.1773], ["N", 0.3333, 0.1667, 0.1773], ["N", 0.5, 0.5, 0.1773], ["N", 0.6667, 0.8333, 0.1773], ["N", 0.5, 0.0, 0.1773], ["N", 0.6667, 0.3333, 0.1773], ["N", 0.8333, 0.6667, 0.1773], ["N", 0.8333, 0.1667, 0.1773], ["Ga", 0.0, 0.5, 0.2185], ["Ga", 0.1667, 0.8333, 0.2185], ["Ga", 0.0, 0.0, 0.2185], ["Ga", 0.1667, 0.3333, 0.2185], ["Ga", 0.3333, 0.6667, 0.2185], ["Ga", 0.3333, 0.1667, 0.2185], ["Ga", 0.5, 0.5, 0.2185], ["Ga", 0.6667, 0.8333, 0.2185], ["Ga", 0.5, 0.0, 0.2185], ["Ga", 0.6667, 0.3333, 0.2185], ["Ga", 0.8333, 0.6667, 0.2185], ["Ga", 0.8333, 0.1667, 0.2185], ["N", 0.1667, 0.6667, 0.232], ["N", 0.3333, 1.0, 0.232], ["N", 0.1667, 0.1667, 0.232], ["N", 0.3333, 0.5, 0.232], ["N", 0.5, 0.8333, 0.232], ["N", 0.5, 0.3333, 0.232], ["N", 0.6667, 0.6667, 0.232], ["N", 0.8333, 1.0, 0.232], ["N", 0.6667, 0.1667, 0.232], ["N", 0.8333, 0.5, 0.232], ["N", 0.0, 0.8333, 0.232], ["N", 1.0, 0.3333, 0.232], ["H", 0.3333, 1.0, 0.2534], ["H", 0.1667, 0.1667, 0.2534], ["H", 0.3333, 0.5, 0.2534], ["H", 0.5, 0.8333, 0.2534], ["H", 0.6667, 0.6667, 0.2534], ["H", 0.6667, 0.1667, 0.2534], ["H", 0.8333, 0.5, 0.2534], ["H", 0.0, 0.8333, 0.2534], ["H", 1.0, 0.3333, 0.2534], ["O", 0.979, 0.5186, 0.7397], ["Ti", 0.335, 0.4943, 0.6478], ["B", 0.7828, 0.1517, 0.6519], ["O", 0.3552, 0.1727, 0.626], ["B", 0.4371, 0.1216, 0.6404], ["B", 0.5243, 0.6484, 0.9505], ["O", 0.9478, 0.6741, 0.6704], ["O", 0.6656, 0.852, 0.7179], ["O", 0.2104, 0.4992, 0.8783], ["B", 0.6876, 0.2713, 0.9002], ["Ti", 0.9572, 0.4242, 0.7794], ["O", 0.8906, 0.935, 0.7503], ["O", 0.5044, 0.5275, 0.9613], ["O", 0.3294, 0.3221, 0.6673], ["O", 0.6355, 0.169, 0.9198], ["O", 0.462, 0.6702, 0.8202], ["O", 0.5115, 0.4616, 0.7924], ["O", 0.7168, 0.8409, 0.6281], ["O", 0.1501, 0.0131, 0.8735], ["Ti", 0.8565, 0.3669, 0.847], ["B", 0.079, 0.4727, 0.9342], ["O", 0.0835, 0.2273, 0.7252], ["Ti", 0.0751, 0.6354, 0.8244], ["B", 0.5224, 0.5547, 0.6946], ["O", 0.0716, 0.3554, 0.923], ["O", 0.3004, 0.6163, 0.6291], ["O", 0.0104, 0.0281, 0.6281], ["O", 0.0658, 0.1375, 0.7725], ["Ti", 0.2198, 0.3493, 0.8939], ["O", 0.6031, 0.3357, 0.8941], ["Ti", 0.4018, 0.6143, 0.7428], ["O", 0.4361, 0.5871, 0.6796], ["O", 0.1633, 0.8144, 0.7486], ["O", 0.8035, 0.3143, 0.8853], ["B", 0.3467, 0.6471, 0.8053], ["O", 0.6624, 0.9205, 0.9126], ["Ti", 0.8462, 0.9563, 0.6518], ["O", 0.3625, 0.8656, 0.9163], ["O", 0.6485, 0.2808, 0.9625], ["O", 0.5509, 0.0267, 0.9603], ["B", 0.5204, 0.2224, 0.7398], ["O", 0.4305, 0.0849, 0.7478], ["O", 0.607, 0.7293, 0.7671], ["Ti", 0.1805, 0.1713, 0.6505], ["B", 0.252, 0.2432, 0.9509], ["O", 0.7056, 0.238, 0.8281], ["O", 0.7512, 0.7357, 0.8204], ["B", 0.0869, 0.0798, 0.8617], ["O", 0.066, 0.7892, 0.915], ["O", 0.7496, 0.2474, 0.6607], ["O", 0.2514, 0.6775, 0.8167], ["O", 0.036, 0.3309, 0.7622], ["O", 0.133, 0.2206, 0.8686], ["O", 0.1489, 0.854, 0.9632], ["O", 0.0452, 0.5019, 0.9596], ["Ti", 0.3365, 0.9129, 0.7328], ["Ti", 0.703, 0.1861, 0.6977], ["O", 0.1369, 0.5892, 0.9157], ["Ti", 0.505, 0.8469, 0.9334], ["O", 0.1236, 0.6567, 0.8691], ["O", 0.0003, 0.0041, 0.9606], ["O", 0.8746, 0.5276, 0.8421], ["O", 0.907, 0.0696, 0.9107], ["B", 0.9872, 0.9939, 0.7715], ["B", 0.7936, 0.9361, 0.9136], ["O", 0.0949, 0.5277, 0.6832], ["O", 0.003, 0.6117, 0.7879], ["O", 0.4772, 0.4948, 0.6277], ["B", 0.6735, 0.2758, 0.803], ["Ti", 0.7497, 0.7643, 0.7395], ["O", 0.3267, 0.5965, 0.7783], ["O", 0.478, 0.0372, 0.6287], ["O", 0.8758, 0.2742, 0.7117], ["B", 0.2079, 0.0079, 0.6924], ["O", 0.0533, 0.146, 0.6792], ["Ti", 0.5261, 0.3718, 0.6536], ["O", 0.1737, 0.2918, 0.9655], ["B", 0.5234, 0.3544, 0.7816], ["B", 0.5662, 0.8861, 0.7191], ["O", 0.8211, 0.8321, 0.9199], ["B", 0.902, 0.7449, 0.6862], ["Ti", 0.068, 0.633, 0.652], ["O", 0.1608, 0.7837, 0.6294], ["O", 0.4589, 0.6603, 0.9271], ["Ti", 0.0719, 0.8175, 0.8747], ["O", 0.508, 0.325, 0.7539], ["O", 0.652, 0.3981, 0.6264], ["O", 0.0829, 0.8037, 0.8322], ["O", 0.1915, 0.0205, 0.665], ["O", 0.9069, 0.7777, 0.8678], ["O", 0.4187, 0.4023, 0.8873], ["O", 0.8568, 0.6879, 0.9627], ["B", 0.1609, 0.5837, 0.8861], ["O", 0.0016, 0.9153, 0.7914], ["O", 0.3334, 0.1992, 0.9622], ["Ti", 0.0514, 0.4325, 0.7149], ["O", 0.3277, 0.7429, 0.9631], ["O", 0.8922, 0.7281, 0.7153], ["O", 0.0013, 0.4197, 0.8184], ["O", 0.2432, 0.5056, 0.7262], ["O", 0.6166, 0.26, 0.7192], ["O", 0.8647, 0.8359, 0.6751], ["Ti", 0.9604, 0.831, 0.9413], ["Ti", 0.9951, 0.1696, 0.9417], ["O", 0.1827, 0.3247, 0.6279], ["O", 0.7703, 0.3178, 0.7813], ["O", 0.5987, 0.5034, 0.6814], ["O", 0.7655, 0.0507, 0.6714], ["O", 0.4308, 0.7948, 0.7319], ["O", 0.8365, 0.1398, 0.627], ["O", 0.1621, 0.0671, 0.7129], ["O", 0.4876, 0.1925, 0.6651], ["O", 0.8674, 0.1688, 0.9632], ["O", 0.9759, 0.4991, 0.6275], ["O", 0.2148, 0.2286, 0.9228], ["B", 0.5084, 0.3665, 0.8914], ["O", 0.8114, 0.6645, 0.7631], ["Ti", 0.9344, 0.849, 0.827], ["Ti", 0.9731, 0.6806, 0.7493], ["B", 0.0975, 0.1417, 0.7059], ["O", 0.553, 0.2771, 0.8005], ["O", 0.536, 0.5786, 0.7233], ["Ti", 0.2106, 0.7696, 0.9377], ["Ti", 0.5915, 0.6466, 0.8007], ["B", 0.0618, 0.2278, 0.7538], ["O", 0.9828, 0.0214, 0.8424], ["B", 0.6125, 0.1622, 0.9484], ["O", 0.5675, 0.004, 0.7109], ["O", 0.2732, 0.935, 0.7001], ["O", 0.601, 0.7819, 0.9637]]}, "definitions": "The barrier for holes is the channel's valence edge less the insulator's, and that for electrons is the insulator's conduction edge less the channel's. By our own rule, the glass's valence edge passes over one filled level for every 20 anions, which in oxides usually puts it 0.2 to 0.7 eV under the highest, and with nitrogen can put it further. Its conduction edge passes over up to as many empty levels that are spread over fewer than ten atoms.", "run_times": ["r²SCAN and HSE06 on the channel's crystal (4 atoms): 11 s on 16 vCPUs (Intel Xeon).", "melt, quench and vibrations of the glass with PET-MAD, 6 runs (110 atoms): 1,914 to 2,860 s each on 4 vCPUs (AMD EPYC).", "r²SCAN relaxation of the glass in the DFT code, 6 runs (110 atoms): 242 to 987 s each on 16 vCPUs (AMD EPYC, Intel Xeon).", "levels of the glass in the DFT code, once with HSE06 and twice with dielectric-dependent PBE0, 6 runs (110 atoms): 272 to 730 s each on 16 vCPUs (AMD EPYC, Intel Xeon).", "melt and quench of the insulator on the channel with PET-MAD, 10 runs (298 atoms): 1,290 to 2,021 s each on 16 vCPUs (AMD EPYC).", "r²SCAN relaxation of the stack in the DFT code, 10 runs (388 atoms): 454 to 888 s each on 16 vCPUs (AMD EPYC)."]}